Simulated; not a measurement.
{"formula": "Cs2MgCdP2", "space_group": "P-4m2", "property": "effective masses", "method": {"name": "r²SCAN+rVV10 without spin–orbit coupling or phonons, as the bare bands' conductivity masses, averaged over each edge's carriers at 300 K", "program": "The DFT code and BoltzTraP2 26.3.1", "known_error": "In our tests against HSE06 with spin–orbit coupling, r²SCAN's mean masses were 8% off for the electrons of 12 semiconductors and 13% off for the holes of nine, which were mostly too light."}, "notes": ["A carrier's mass is the harmonic mean over directions.", "The distance to the next band is the least at one k-point, among the states within 0.1 eV of the edge.", "Spin–orbit coupling splits a degenerate valence top, and can make the holes' density-of-states mass lighter.", "The remaining notes are on the crystal's structure and ground state.", "The gap in r²SCAN+rVV10 is typically 20 to 30% too narrow, by our tests."], "caution": "The crystal's structure or ground state is in some doubt; see the notes after the results.", "structure": {"cell": {"a": 4.501, "c": 8.488}, "sites": [["Cs", "2g", 0, 0.5, 0.3577], ["Mg", "1a", 0, 0, 0], ["Cd", "1b", 0.5, 0.5, 0], ["P", "2g", 0, 0.5, 0.8286]], "relaxed_in": "r²SCAN+rVV10", "starting_structure": "a calculated one from the Open Quantum Materials Database"}, "values": {"electron_mass_mₑ": 0.36, "electron_masses_by_direction_mₑ": {"in the ab plane": 0.27, "along c": 1.1}, "electron_density_of_states_mass_mₑ": 0.42, "effective_density_of_conduction_states_at_300_K_per_cm3": 6.8e+18, "conduction_bottom_at": "Γ", "distance_to_the_next_conduction_band_eV": 0.67, "hole_mass_mₑ": 0.7, "hole_masses_by_direction_mₑ": {"in the ab plane": 0.48, "along c": 7.0}, "hole_density_of_states_mass_mₑ": 2.2, "effective_density_of_valence_states_at_300_K_per_cm3": 8e+19, "valence_top_at": "Z", "distance_to_the_next_valence_band_eV": 0.0}, "ground_state": {"method": "r²SCAN+rVV10", "program": "dft", "energy_above_hull_meV_per_atom": 0, "magnetic_order": "none"}, "notes_on_the_results": {"notes": ["Two bands meet at the valence top, to within 5 meV.", "The remaining notes are on the crystal's structure and ground state.", "The crystal's strongest bonds, judged by their lengths, formed layers before its relaxation, and now form a three-dimensional network."]}, "run_times": {"this_property": ["r²SCAN+rVV10 single point with band energies, 3 runs (6 atoms, 75 k-points): from 10 s (bands at 1 k-point) to 17 s (bands at 121 k-points) on 4 vCPUs (Intel Xeon), summing to 43 s.", "r²SCAN+rVV10 single point with band energies, 4 runs (6 atoms, 75 k-points): from 5 s (bands at 243 k-points) to 8 s (bands at 320 k-points) on 16 vCPUs (AMD EPYC), summing to 26 s.", "BoltzTraP2, band interpolation and Boltzmann transport (6 atoms, 3 bands, 600 irreducible k-points): 15 s on 4 vCPUs (AMD EPYC).", "Together these used 11 vCPU-minutes."]}}